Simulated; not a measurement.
{"formula": "YCo6Zn6", "space_group": "Immm", "property": "magnetic ground state among collinear orders", "method": {"name": "r²SCAN", "program": "dft", "known_error": "On metals of V to Ni other than oxides and halides in our tests, it told rightly whether a magnet has a net moment or is an antiferromagnet in 82 of 96, made strong magnets' net moments 14% too large on average, and gave moments to 13 of 22 that have no magnetic order. Its competing phases and elements may have used any of our builds. Put on one zero, their energies agreed within 0.13 meV per atom in nine of ten, but about one magnetic run in fifty ended in another state."}, "notes": ["The moments are spins alone, and a site's is that within a sphere whose radius is about 0.4 of its atom's shortest bond.", "A label such as Co1 counts that element's sites, in the structure's order.", "The polarisation is averaged over about 0.1 eV.", "Moments that are too large can reverse the polarisation's sign, as they do in iron.", "r²SCAN puts the magnetic metals Cr, Fe and Co too low in energy beside many of their compounds, so one that has been made can seem unstable, most of all where that element is among its competing phases.", "In our tests r²SCAN made most magnetic metals' net moments too large, a few by over half. A weak moment can be several times too large, and even a large one may not be real."], "caution": "Some of these results are doubtful; see the notes after them.", "values": {"magnetic_order": "ferromagnetic", "kind_of_order_is_decided_in_this_method": true, "net_moment_μB_per_formula_unit": 8.69, "magnetisation_T": 0.58, "site_moments_μB": {"Y": -0.11, "Co1": 1.67, "Co2": 1.64, "Zn1": -0.03, "Zn2": -0.03, "Zn3": -0.05}, "spin_polarisation_at_fermi_level_percent": 27, "list_of_orders": [{"order": "parallel spins", "energy_meV_per_magnetic_atom": 0}, {"order": "spins opposed in none of the Co2–Co2 pairs at 2.43 Å, none of the Co1–Co2 pairs at 2.44 Å, half of the Co1–Co1 pairs at 4.07 Å and half of the Co2–Co2 pairs at 4.27 Å", "energy_meV_per_magnetic_atom": 10.5}, {"order": "spins opposed in none of the Co2–Co2 pairs at 2.43 Å, none of the Co1–Co2 pairs at 2.44 Å, all of the Co1–Co1 pairs at 4.07 Å and all of the Co2–Co2 pairs at 4.27 Å", "energy_meV_per_magnetic_atom": 15.1}, {"order": "spins opposed in all of the Co2–Co2 pairs at 2.43 Å, half of the Co1–Co2 pairs at 2.44 Å, none of the Co1–Co1 pairs at 4.07 Å and all of the Co2–Co2 pairs at 4.27 Å", "energy_meV_per_magnetic_atom": 246}]}, "structure": {"cell": {"a": 4.86, "b": 8.466, "c": 8.541}, "sites": [["Y", "2a", 0, 0, 0], ["Co", "4j", 0.5, 0, 0.2385], ["Co", "8k", 0.25, 0.25, 0.25], ["Zn", "4g", 0, 0.35, 0], ["Zn", "4h", 0, 0.2963, 0.5], ["Zn", "4i", 0, 0, 0.3365]], "relaxed_in": "r²SCAN", "starting_structure": "a calculated one from the Alexandria database"}, "ground_state": {"method": "r²SCAN", "program": "dft", "energy_above_hull_meV_per_atom": 22}, "notes_on_the_results": {"notes": ["By their coarse meshes of k-points, the list's energies can be several meV off.", "This is the lowest state found from 14 collinear starts. The list's distances and energies, per Co, are from rougher runs with fewer k-points, on the structure relaxed from parallel spins. With the two compared states relaxed and with the full k-points, the best other state of short period (spins opposed in none of the Co2–Co2 pairs at 2.43 Å, none of Co1–Co2 at 2.44 Å, all of Co1–Co1 at 4.07 Å and all of Co2–Co2 at 4.27 Å) lies 15.0 meV per Co higher. An order that turns over less often, as with two layers up and two down, or unevenly, as with one spin in four, lies closer to parallel spins, at +10.7 meV per Co with the full k-points, but isn't counted as the best other state. The list leaves out further states, from +117 up."]}}